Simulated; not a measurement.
{"formula": "YAuZn3", "space_group": "Cmcm", "property": "orbital make-up of the electronic states", "method": {"name": "r²SCAN, with Löwdin's projections of the states", "program": "our DFT code", "known_error": "In our tests on 61 crystals, our DFT code and VASP agreed within 0.05 eV on a centre and 1 point on a share nine times in ten, but another choice of orbitals often changes a share by 10 to 60% of itself, and typically moves a centre by 0.1 eV, or by 0.3 for an early metal's d and 0.7 for a metal's p."}, "notes": ["Our DFT code projects the states on free atoms' orbitals, made orthogonal by Löwdin's method, and our own script averages over energy, so counts and shares are approximate.", "A shell's centre is the mean energy of the middle 80% of its filled states, over all its element's atoms, and its marks are the means around their 10% and 90% points. Its count includes its share of the bonds, so a formally empty shell has one too.", "In our tests against measurement (in arXiv:1505.05245 and arXiv:2007.11150), r²SCAN put the d states of Zn and Cd 1.6 to 3.2 eV too high.", "Energies are from the Fermi level, and states are counted down to −12 eV, or −17 for Y 4d and Zn 3d. A shell may have gaps between its marks, so its centre is a mean and needn't be a level. Weight in a distant band can pull a mark far out, and the centre too.", "Densities of states are of both spins, and are converged to about 5%, except beside narrow peaks and in dips. Those at the Fermi level are averaged over about 0.1 eV, so beside a steep edge they take in its tail.", "The d shell of Y is wide enough to take in part of the neighbours' states, so its weight in the filled states and at the Fermi level can be too high.", "These states are calculated without spin–orbit coupling, which would split Au 5d."], "caution": "Some of these results are doubtful; see the notes after them.", "structure": {"cell": {"a": 5.677, "b": 11.495, "c": 5.687}, "sites": [["Y", "4c", 0, 0.2505, 0.25], ["Au", "4c", 0, 0.8521, 0.25], ["Zn", "4c", 0, 0.632, 0.25], ["Zn", "8e", 0.2498, 0, 0]], "relaxed_in": "r²SCAN", "starting_structure": "a calculated one from the Alexandria database"}, "values": {"filled_shells": {"Y 4d": {"electrons_per_atom": 2.4, "centre_eV": -2.37, "lower_mark_eV": -6.3, "upper_mark_eV": -0.3}, "Au 5d": {"electrons_per_atom": 9.7, "centre_eV": -5.21, "lower_mark_eV": -6.7, "upper_mark_eV": -4.3}, "Zn 3d": {"electrons_per_atom": 10.0, "centre_eV": -7.52, "lower_mark_eV": -8.0, "upper_mark_eV": -6.8}}, "states_at_the_fermi_level_per_eV_per_atom": 0.43, "mean_states_per_eV_per_atom_in_ranges_from_the_fermi_level": {"−1.5 to 0 eV": 0.42, "−0.3 to 0 eV": 0.44, "0 to 0.3 eV": 0.46, "0 to 1.5 eV": 0.4}, "shares_at_the_fermi_level_percent": {"Y 4d": 42, "Au 5d": 3, "Zn 3d": 1, "the rest": 54}, "states_at_the_fermi_level_per_eV_per_atom_of_its_element": {"Y 4d": 0.9, "Au 5d": 0.062, "Zn 3d": 0.008}}, "ground_state": {"method": "r²SCAN", "program": "our DFT code", "energy_above_hull_meV_per_atom": 32, "magnetic_order": "none"}, "notes_on_the_results": {"notes": ["Within 1.5 eV of the Fermi level the density of states, per eV and atom and averaged over about 0.1 eV, is highest (0.54) at +0.40 eV. It stays above half of that from −1.98 to +1.23 eV, which reaches beyond those 1.5 eV. Within 1.5 eV of the Fermi level it is lowest (0.19) at +1.40 eV.", "The rest of the states lies in shells that aren't named, such as most elements' outer s, or in no orbital, as between the atoms. At the Fermi level it is so large that the named shells are a poor description. Most metals' empty p shells aren't projected on, so their neighbours' counts and shares take in part of that weight."]}, "run_times": {"this_property": ["Our DFT code, r²SCAN single point with density of states (10 atoms, 294 k-points, 2,028-point k-mesh for the density of states): 33 s on 16 vCPUs (AMD EPYC)."]}}